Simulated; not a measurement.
{"material": "amorphous Sb₃₀Se₇₀", "family": "infrared chalcogenide glasses", "design": {"base": "Se", "second": "Sb", "second_percent": 30, "third": null, "third_percent": 0, "fourth": null, "fourth_percent": 0}, "nominal_atomic_percent": {"Sb": 30.0, "Se": 70.0}, "method": "One cell of this glass. A learned potential (a NEP) made a melt of about 100 atoms at 1400 K. The DFT code then cooled it on r²SCAN+rVV10's own forces, from 1200 to 300 K at 14 K/ps under 0.3 GPa, at Γ, with large-core PAW datasets, a cutoff of 300 eV, a smearing of 0.15 eV, steps of 10 fs and a loose convergence of the electrons. It then relaxed the atoms and the volume at 0 K, with its usual datasets. One cell's values scatter about the glass's. The load was chosen to bring six trial glasses near their measured densities when a learned potential cooled them. So fast a quench leaves more disorder than a real glass has, and the composition may really crystallise or unmix. The DFT code calculated the cells in r²SCAN+rVV10 at Γ, without spin. A cell counts as relaxed if no force is over 0.15 eV/Å. A learned potential proposes how the ions follow a strain or a field, and directions in which it slides are pinned. That can leave one cell's modulus a fifth too high. The moduli are Voigt's averages, an upper bound. Neighbours are counted within 0.4 Å of the sum of their covalent radii but not across four-membered rings, and their means are over the atoms. The mean bond length averages each kind of bond's median. The formation energy is from the elements' crystals, in the same build and at the same cutoff but on their own k-meshes, with no correction. The electrons' responses are plain r²SCAN's. ε∞ and the Born charges are by perturbation theory, on a shifted 2×2×2 mesh. The spectrum is the DFT code's, of independent electrons on a 2×2×2 mesh, with the empty bands raised by HSE06's shift. Tauc's line is fitted where α is 100,000 to 400,000 per cm. The index is at 1550 nm, from that spectrum alone. The index leaves out the defects' absorption, below the Tauc gap or under 0.25 eV in r²SCAN. From that cut up to the foot of the range of Tauc's fit, or to 0.2 eV above the cut if that is higher, ε₂ is capped by a curve of Tauc's form, (1 − cut/E)², which is scaled to meet the spectrum there, so that ε₂ falls to zero with no step. That shape is a choice. The cut, and the share of ε₂ that the cap keeps, are the whole glass's. A nearly gapless cell's index can be a fifth from the others'. In plain r²SCAN this cell's gap is 1.27 eV at Γ, but 1.17 eV on the spectrum's mesh, so a gap at Γ overstates its band gap.", "check_against_measurements": "None of these values has been checked against measurements.", "atoms_in_the_cell": {"Sb": 30, "Se": 70}, "density_g_per_cm3": 4.929, "youngs_modulus_gpa": null, "mean_coordination": 2.4, "mean_bond_length_angstrom": 2.576, "formation_energy_ev_per_atom": -0.111, "static_dielectric_constant": 23.119, "refractive_index": 3.108, "tauc_gap_ev": null, "bulk_modulus_gpa": null, "shear_modulus_gpa": null, "electronic_dielectric_constant": 9.706, "hse06_gap_between_levels_at_gamma_ev": 1.696, "failures": [], "structure_relaxed_by_dft": {"cubic_cell_side_angstrom": 14.57, "positions_angstrom": {"Sb": [[0.099, 13.532, 3.381], [11.43, 5.671, 10.103], [8.235, 1.599, 7.341], [4.864, 11.572, 4.153], [13.64, 7.908, 3.802], [9.498, 9.419, 3.907], [10.116, 9.35, 10.367], [7.857, 8.514, 14.454], [2.161, 8.969, 13.175], [12.338, 4.456, 6.307], [6.334, 7.833, 8.417], [11.772, 12.37, 5.917], [2.769, 0.194, 6.072], [5.531, 5.667, 14.173], [10.831, 1.725, 10.399], [8.681, 5.798, 5.717], [9.041, 13.079, 13.036], [12.857, 13.572, 12.957], [0.258, 12.486, 7.878], [4.302, 3.316, 3.552], [8.283, 1.619, 3.581], [12.347, 1.758, 1.331], [11.127, 5.698, 2.576], [5.786, 7.944, 3.303], [1.621, 2.999, 0.673], [7.637, 11.695, 6.667], [11.405, 11.906, 1.682], [4.549, 1.135, 0.062], [4.42, 4.272, 7.232], [13.39, 8.267, 7.977]], "Se": [[2.49, 12.401, 5.045], [6.587, 5.075, 8.316], [6.414, 3.109, 2.077], [8.686, 6.461, 3.104], [8.296, 2.708, 13.382], [11.229, 6.753, 5.893], [6.799, 10.54, 11.192], [7.33, 6.785, 12.562], [9.405, 12.294, 8.504], [5.115, 1.302, 8.97], [14.505, 11.755, 10.342], [5.736, 10.669, 7.967], [14.133, 14.144, 10.821], [4.661, 2.73, 10.778], [12.516, 8.358, 10.548], [6.413, 14.271, 4.068], [10.902, 9.285, 1.744], [5.916, 13.818, 9.832], [0.813, 7.678, 5.765], [7.121, 3.001, 5.43], [3.883, 7.872, 7.591], [1.762, 10.423, 7.361], [0.983, 9.087, 9.173], [6.371, 14.095, 6.461], [0.283, 0.621, 5.368], [8.928, 3.352, 11.183], [1.849, 5.252, 12.508], [4.219, 12.012, 1.642], [9.394, 7.117, 9.27], [2.191, 14.119, 8.497], [9.21, 13.177, 1.045], [0.24, 10.514, 14.02], [6.984, 10.876, 13.538], [13.641, 5.668, 8.516], [4.066, 5.868, 11.995], [7.171, 0.675, 13.071], [5.099, 8.033, 0.649], [10.871, 3.488, 3.834], [4.42, 5.558, 4.973], [7.413, 8.073, 6.01], [12.259, 5.79, 13.563], [0.893, 7.862, 1.949], [13.112, 2.988, 10.983], [2.904, 5.943, 8.497], [10.436, 3.78, 8.291], [9.967, 0.752, 5.752], [12.223, 0.014, 3.256], [10.241, 8.791, 12.989], [9.955, 12.122, 3.959], [14.247, 0.403, 0.049], [2.651, 1.853, 11.673], [3.057, 4.857, 1.821], [8.264, 14.042, 9.901], [13.631, 11.294, 4.411], [3.243, 14.413, 12.732], [3.097, 10.41, 11.225], [0.122, 5.638, 4.702], [10.91, 10.308, 7.124], [10.831, 0.638, 12.939], [5.031, 9.004, 11.248], [10.272, 5.237, 0.131], [13.282, 3.68, 13.237], [3.709, 9.256, 4.093], [5.819, 13.603, 0.954], [14.133, 3.432, 2.233], [7.237, 10.112, 2.724], [1.214, 10.164, 1.584], [2.67, 0.984, 1.955], [11.292, 10.976, 13.145], [0.615, 7.206, 11.932]]}}, "notes_on_the_results": {"why_null": "Values of tauc_gap_ev that aren't known to be sound are left out. Values of youngs_modulus_gpa, bulk_modulus_gpa and shear_modulus_gpa that aren't known to be sound are left out."}, "run_times": ["melt and quench on a learned NEP in LAMMPS, and an anneal on PET-MAD-S 1.6, of which only 4 hot melts are used here, 6 runs (100 atoms): 707 to 848 s each on 4 vCPUs (AMD EPYC, Intel Xeon).", "r²SCAN+rVV10 dynamics in the DFT code, for one of a quench's four stages, 16 runs (100 atoms): 2,454 to 7,213 s each on 16 vCPUs (AMD EPYC, Intel Xeon).", "r²SCAN+rVV10 relaxation, 4 runs (100 atoms): 221 to 397 s each on 8 vCPUs (AMD EPYC, Intel Xeon).", "r²SCAN+rVV10 elastic constants in the DFT code, with the ions' moves proposed by the learned potential PET-MAD-S 1.6, 3 runs (100 atoms): 331 to 672 s each on 16 vCPUs (AMD EPYC, Intel Xeon).", "r²SCAN optical spectrum and HSE06 levels in the DFT code, 4 runs (100 atoms): 197 to 594 s each on 16 vCPUs (Intel Xeon).", "elastic constants in the DFT code, with no result: 286 s on 16 vCPUs (AMD EPYC).", "r²SCAN response to a field in the DFT code, 4 runs (100 atoms): 427 to 2,015 s each on 16 vCPUs (AMD EPYC, Intel Xeon).", "r²SCAN+rVV10 force constants in the DFT code, along moves proposed by the learned potential PET-MAD-S 1.6, 4 runs (100 atoms): 159 to 398 s each on 16 vCPUs (AMD EPYC, Intel Xeon)."]}